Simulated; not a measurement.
{"property": "capture of carriers at a defect's level", "host": "α-Al₂O₃", "formula": "Al2O3", "space_group": "R-3c", "defect": "Ga on a site of Al next to Ge on a site of Al", "symbol": "Ga_Al–Ge_Al", "level": "(+1/0)", "series": ["Capture at the levels of Ga_Al–Ge_Al in α-Al₂O₃", "Capture at the (+1/0) level of Ga_Al in α-Al₂O₃, alone and with a neighbouring defect", "Capture at the (+1/0) level of Ge_Al in α-Al₂O₃, alone and with a neighbouring defect"], "method": "Every value is calculated by DFT, and not measured, in our plane-wave PAW DFT code. Each is under its method's name: the screened hybrid HSE06; DD-r²SCAN, which is r²SCAN with a share of 1/ε∞ = 0.322 of unscreened exact exchange; the middle-range hybrid HISS; or plain r²SCAN, whose gap is too narrow. The cell has 190 sites, on r²SCAN's lattice, with one mean-value k-point and smooth cutoffs centred on 510 eV (HSE06 and HISS) and 540 eV (DD-r²SCAN and r²SCAN). Each charge's start came from a search of many sites, shapes and spins in r²SCAN and HSE06, on an earlier build. HSE06 relaxed those starts. To find two states that a downhill path joins, one charge's structure is then given the other charge and relaxed. Each method relaxed both states at those spins, and followed each along the line through the minima, with closed shells kept unpolarised. Lower electronic states were searched for at both minima's structures, and not at the other points. The points take a looser SCF tolerance than the default, which moved a test's energy by under 0.2 meV. Where the carrier leaves its orbital on the defect, the difference of the two curves is extended as a straight line. Levels have Kumagai and Oba's correction (Phys. Rev. B 89, 195205), and count from that method's own band edges. The ions beyond the cell are added, as a second vibration that a point charge displaces, to the relaxation energies, Huang–Rhys factors, light, barriers and cross-sections. Cross-sections follow Alkauskas, Yan and Van de Walle (Phys. Rev. B 90, 075202), on each method's anharmonic curves. All take HSE06's electron–phonon coupling with the bands within 26 meV of the edge, uncorrected for the cell's charge, and a point charge's Sommerfeld factor at HSE06's harmonic mean mass. That analysis is by our own code. There is no spin–orbit coupling, dispersion term, vibrational entropy or narrowing of the gap by vibrations.", "lab_check": {"result": "This kind missed most of the marks that were set before it was compared with measurements. Only its levels passed. The figures are HSE06's, mostly for Si, Ge and GaN, and no gate oxide or silicon nitride was checked.", "levels": "Passed in HSE06 and DD-r²SCAN, and missed in the other two. 55 of 57 were found, and missed by 0.13 eV on average (10% of the gap), and by up to 0.67. DD-r²SCAN's missed by 0.13, HISS's by 0.18 and r²SCAN's by 0.28. Differences within a host missed by 0.14 eV, which is 90% of their mean size, though those over 0.2 eV had the right sign in 93% of pairs. The only three in oxides (Ga₂O₃ and ZnO) were all about 0.4 eV too shallow (34 to 71% of their depth). HSE06's gaps of GaN and AlN are 8% too narrow, and the other hybrids' 5 to 16% too wide. Oxides' gaps may be further off.", "relaxation_energies": "Missed. 20 were too large by 0.17 eV on average (53% of the measured mean), as an offset and not a factor, and the other hybrids' were larger still. In GaN about 0.07 eV of that comes from how the measured ones are defined. Changes within a host were good to 28%, and those over 0.1 eV had the right sign in 96% of pairs. Ten phonon energies were 37% too low, largely as they leave out the ions beyond the cell.", "light": "Missed. All 16 energies were too low, by 0.45 eV on average (17%; DD-r²SCAN's missed by 12% and HISS's by 11%) and by up to 1.3 in ZnO, though changes over 0.2 eV within a host all had the right sign. Ten widths in GaN were within 11% on average, but their order was unreliable.", "cross_sections": "Missed badly. 30 of 44 got a value. The 16 that release under three times their relaxation energy were off by a median factor of 10, and by up to 10⁵. The other 14 were off by a median factor of about 6,000, and by up to 10¹⁰ or more, nearly all too low, as were all 7 at attractive centres.", "barriers": "Missed. The cross-sections' own had a value for only 11, which missed by 0.02 eV on average, or as much as their size. Of the 16 classical barriers on the curves, 8 were under 0.1 eV, and the rest were 0.12 to 2.3 eV. So a high barrier or a small cross-section here doesn't show that the real capture is slow."}, "known_error": "A random sample, of 69 levels of 25 defects, was repeated in HSE06 in a cell about twice as large, at one k-point. In gaps over 2 eV the levels moved by 0.3% of the gap on average, the relaxation energies by 1.5% of their mean and the barriers by 5% of theirs. In narrower gaps those were 1.3%, 7% and 27%, the last mostly in a few cases. Cross-sections typically moved under twofold, but at worst by over 10⁵ (in Ge). By the later, fuller set of those repeats, about one in nine distances between the minima, and one in seven Huang–Rhys factors, moved by 10% or more. Searching 26 crossings in all coordinates changed their barriers by about 20% of their mean, and lowered 5 by over 0.1 eV. In a small cell, VASP's HSE06 repeated 172 sums of the two relaxation energies to 0.3% of their mean in the wider gaps, and to 0.5% in the narrower. In one more it ended in another electronic state, and was 55% higher. A barrier that rests on an extended curve is rough. Searching 61 defects again, with three times the random moves, found a lower state at 7 of their 183 stable charges (4%).", "definitions": "Q is the mass-weighted distance along the straight line from the higher charge's minimum (x = 0) to the lower's (x = 1). A charge's relaxation energy is its energy at the other's structure above its own minimum. Its phonon energy is from the cell's curvature along Q about that minimum, and its Huang–Rhys factor counts the phonons in its relaxation. A barrier on the curves is the least classical energy at which the two states meet, with the carrier at its band's edge. Tunnelling or a crossing off the line can make a real activation energy far lower, and a repulsive centre's field adds to it. Marcus's is (released − λ)²/4λ, for the mean relaxation energy λ, where the two are within twofold. A capture is inverted if it releases more than the final charge's relaxation energy. Light's energies are vertical ones, between the level and that band's edge. They're given where they lie in the gap and both charges keep the carrier on the defect, and don't show that it glows. A width is at half height, for a Gaussian. It takes one vibration along the line for all those in the cell, and so is narrower than they would give wherever soft and stiff ones both take part. A cross-section is for direct capture by many phonons alone, into one final structure, and is the coefficient over √(3kT/m), with the density-of-states mass. It leaves out capture through excited or hydrogen-like states, other vibrations, Auger capture and light, so a real one can be far larger. The carrier is taken to be in its band, though many oxides trap holes by themselves. A host's atom between the sites, with an empty site beside it, has sometimes just swung aside by about 1 Å, with its bonds whole. A small v is a vacancy.", "notes_with_values_in_HSE06_unless_they_name_another_method": ["Some of these results are doubtful; see the notes after them."], "band_gap_eV": {"HSE06": 8.11, "DD-r²SCAN": 10.15, "HISS": 9.45, "r²SCAN": 7.15}, "level_above_valence_band_eV": {"HSE06": 5.99, "DD-r²SCAN": 7.25, "HISS": 6.83, "r²SCAN": 5.13}, "distance_between_the_minima_u½Å": {"HSE06": 1.99, "DD-r²SCAN": 1.99, "HISS": 2.02, "r²SCAN": 1.99}, "longest_move_of_an_atom_Å": {"HSE06": 0.18, "DD-r²SCAN": 0.2, "HISS": 0.18, "r²SCAN": 0.18}, "part_of_each_relaxation_energy_from_ions_beyond_the_cell_eV": 0.39, "states": [{"charge": 1, "net_spin_μB": 0, "structure_in_HSE06": "One Ge lies on a 6-fold site of Al, with 6 O at 1.85 to 1.94 Å. One Ga lies on a 6-fold site of Al, with 6 O at 1.87 to 2.10 Å. Those two atoms are 2.76 Å apart.", "relaxation_energy_eV": {"HSE06": 2.05, "DD-r²SCAN": 2.26, "HISS": 2.23, "r²SCAN": 1.99}, "phonon_energy_meV": {"HSE06": 63, "DD-r²SCAN": 67, "HISS": 66, "r²SCAN": 62}, "Huang_Rhys_factor": {"HSE06": 30.0, "DD-r²SCAN": 31.0, "HISS": 32.0, "r²SCAN": 29.0}}, {"charge": 0, "net_spin_μB": 1, "structure_in_HSE06": "One Ge lies on a 6-fold site of Al, with 6 O at 1.97 to 2.11 Å. One Ga lies on a 6-fold site of Al, with 6 O at 1.90 to 2.04 Å. Those two atoms are 2.79 Å apart.", "relaxation_is_a_rough_one_from_an_extended_curve_in": "HSE06 and r²SCAN", "relaxation_energy_eV": {"HSE06": 2.03, "DD-r²SCAN": 2.22, "HISS": 2.26, "r²SCAN": 1.95}, "phonon_energy_meV": {"HSE06": 58, "DD-r²SCAN": 62, "HISS": 61, "r²SCAN": 58}, "Huang_Rhys_factor": {"HSE06": 32.0, "DD-r²SCAN": 33.0, "HISS": 34.0, "r²SCAN": 31.0}}], "electron_capture": {"reaction": "Ga_Al–Ge_Al(+1) + e⁻ → Ga_Al–Ge_Al(0)", "centre": "attractive", "energy_released_eV": {"HSE06": 2.13, "DD-r²SCAN": 2.9, "HISS": 2.62, "r²SCAN": 2.02}, "barrier_rests_on_an_extended_curve_in": "HSE06, DD-r²SCAN, HISS and r²SCAN", "barrier_on_the_curves_eV": {"HSE06": 0.0, "DD-r²SCAN": 0.07, "HISS": 0.02, "r²SCAN": 0.0}, "Marcus's_barrier_eV": {"HSE06": 0.0, "DD-r²SCAN": 0.05, "HISS": 0.02, "r²SCAN": 0.0}, "emitted_light_eV": {"DD-r²SCAN": 0.67, "HISS": 0.36}, "absorbed_light_that_frees_the_carrier_eV": {"HSE06": 4.18, "DD-r²SCAN": 5.15, "HISS": 4.85, "r²SCAN": 4.01}, "doubts_on_the_cross_section": "A value over 1.1e-13 cm² passes what s-wave scattering allows at 300 K, so it only shows that the capture is very fast.", "direct_multiphonon_cross_section_at_300_K_cm²": {"HSE06": 1.3e-12, "DD-r²SCAN": 3.4e-13, "HISS": 9.5e-13, "r²SCAN": 1.4e-12}, "its_range_among_the_hybrids_in_decades": 0.6, "in_HSE06": {"coupling_eV_per_u½Å": 0.2, "coupling_taken_at": "Ga_Al–Ge_Al(0)", "Sommerfeld_factor_at_300_K": 10.0, "coefficient_at_300_K_cm³_per_s": 2.4e-05, "cross_section_cm²": {"150 K": 2.7e-12, "450 K": 8e-13}, "its_activation_energy_near_300_K_eV": -0.03}}, "hole_capture": {"reaction": "Ga_Al–Ge_Al(0) + h⁺ → Ga_Al–Ge_Al(+1)", "centre": "neutral", "energy_released_eV": {"HSE06": 5.99, "DD-r²SCAN": 7.25, "HISS": 6.83, "r²SCAN": 5.13}, "barrier_on_the_curves_eV": {"HSE06": "over 2.5", "DD-r²SCAN": "over 2.5", "HISS": "over 2.5"}, "Marcus's_barrier_eV": {"HSE06": 1.91, "DD-r²SCAN": "over 2.5", "HISS": 2.34, "r²SCAN": 1.27}, "emitted_light_eV": {"HSE06": 3.94, "DD-r²SCAN": 5.0, "HISS": 4.59, "r²SCAN": 3.14}, "its_width_at_0_K_eV": {"HSE06": 0.84, "DD-r²SCAN": 0.9, "HISS": 0.89, "r²SCAN": 0.82}, "absorbed_light_that_frees_the_carrier_eV": {"DD-r²SCAN": 9.47, "HISS": 9.08}, "direct_multiphonon_cross_section_at_300_K_cm²": {"HSE06": "under 1e-24", "DD-r²SCAN": "under 1e-24", "HISS": "under 1e-24", "r²SCAN": "under 1e-24"}, "in_HSE06": {"coupling_eV_per_u½Å": 0.031, "coupling_taken_at": "Ga_Al–Ge_Al(0)", "Sommerfeld_factor_at_300_K": 1.0}}, "agreement_between_methods": {"the_level_lies": {"in the gap's upper half": "HSE06, DD-r²SCAN, HISS and r²SCAN"}, "the_lower_barrier_on_the_curves_is": {"the electron's": "HSE06, DD-r²SCAN, HISS and r²SCAN"}, "the_electron's_capture_is": {"inverted": "HSE06, DD-r²SCAN, HISS and r²SCAN"}, "the_hole's_capture_is": {"inverted": "HSE06, DD-r²SCAN, HISS and r²SCAN"}, "range_of_λ_among_the_hybrids_as_percent_of_its_mean": 9}, "atoms_in_HSE06": {"orbital_that_takes_the_carrier": "By Löwdin's projections at x = 0.5 and one k-point, which can make like atoms differ, it has 45% on Ge1 (mostly s), 9% on O3 (mostly p), 9% on O2 (mostly p), 9% on O1 (mostly p), 6% on O9 (mostly p) and 5% on O8 (mostly p), and 2% on the half of the atoms that is furthest from the defect.", "bonds_and_near_distances_that_change_most_Å_from_+1_to_0": ["O9–Ge1 1.944 → 2.113", "O8–Ge1 1.944 → 2.112", "O7–Ge1 1.944 → 2.112", "O2–Ge1 1.850 → 1.972", "O1–Ge1 1.850 → 1.972", "O3–Ge1 1.850 → 1.972"], "columns": "atom | place at x = 0, in Å from the defect's middle | move to x = 1, in Å | moments at x = 0 and 1, in μB | Bader charges likewise", "nearest_atoms": ["Ge1 | 0.00 0.00 -1.38 | 0.00 0.00 -0.11 | 0.00 0.36 | 2.59 1.95", "Ga1 | 0.00 0.00 1.38 | 0.00 0.00 -0.08 | 0.00 0.00 | 2.04 2.04", "O1 | 1.64 0.10 -2.23 | 0.17 0.02 -0.04 | 0.00 0.12 | -1.57 -1.60", "O2 | -0.90 1.37 -2.23 | -0.10 0.14 -0.04 | 0.00 0.12 | -1.57 -1.60", "O3 | -0.74 -1.47 -2.23 | -0.07 -0.16 -0.04 | 0.00 0.12 | -1.57 -1.60", "O4 | -0.76 1.55 2.10 | 0.01 0.00 0.01 | 0.00 0.00 | -1.61 -1.62", "O5 | 1.72 -0.11 2.10 | -0.01 -0.01 0.01 | 0.00 0.00 | -1.61 -1.62", "O6 | -0.96 -1.43 2.10 | 0.00 0.01 0.01 | 0.00 0.00 | -1.61 -1.62", "O7 | 0.74 -1.28 -0.11 | 0.02 -0.06 0.07 | 0.00 0.06 | -1.55 -1.57", "O8 | -1.48 0.00 -0.11 | -0.07 0.01 0.07 | 0.00 0.06 | -1.55 -1.57", "O9 | 0.74 1.28 -0.11 | 0.05 0.05 0.07 | 0.00 0.06 | -1.55 -1.57"]}, "curves_in_HSE06": {"columns": "x | Q in u½Å | the cell's energy in eV above its own minimum, of Ga_Al–Ge_Al(+1) | of Ga_Al–Ge_Al(0). Brackets mark a point that the curve leaves out, as one charge's electrons are changing their state there or before it, and a dash one that wasn't obtained.", "points": ["-1.09 | -2.17 | 2.617 | –", "-0.82 | -1.63 | 1.415 | –", "-0.55 | -1.09 | 0.614 | (2.688)", "-0.28 | -0.56 | 0.153 | (2.139)", "0.00 | 0.00 | 0.000 | (1.563)", "0.25 | 0.50 | 0.115 | 0.929", "0.50 | 1.00 | 0.443 | 0.415", "0.75 | 1.49 | 0.963 | 0.103", "1.00 | 1.99 | 1.655 | 0.000", "1.29 | 2.57 | 2.648 | 0.134", "1.62 | 3.22 | 3.976 | 0.589", "1.96 | 3.91 | 5.574 | 1.386", "2.34 | 4.66 | 7.490 | 2.582"]}, "host_crystal": {"primitive_cell_Å": ["-4.7596 0.0000 0.0000", "2.3798 -4.1219 0.0000", "-2.3798 1.3740 4.3321"], "supercell_matrix": [[-2, -3, -1], [0, 2, -1], [3, 0, -1]], "nearest_image_Å": 12.7, "means_over_directions_in_r²SCAN": {"optical_permittivity": 3.1, "static_permittivity": 10.1, "mean_longitudinal_optical_phonon_meV": 108}, "masses_of_one_band_and_valley_in_HSE06": {"electron": {"density_of_states": 0.38, "harmonic_mean": 0.38}, "hole": {"density_of_states": 2.1, "harmonic_mean": 0.9}}}, "notes_on_the_results": {"notes_with_values_in_HSE06_unless_they_name_another_method": ["Ga_Al–Ge_Al(0) is never the lowest charge (a negative U), by at least 0.36 eV: +1 and -1 are equal at 5.63 eV from the valence band's edge."]}, "run_times": ["HSE06 relaxation and search for lower electronic states in our DFT code, 3 runs (190 atoms): 18 to 21 s each on one H100.", "HSE06 in our DFT code: both charges' relaxations, the points of both curves, and the searches for lower electronic states (190 atoms): 159 s on one H100.", "HSE06 relaxation of the perfect supercell, and band edges in the primitive cell, in our DFT code (190 atoms): 22 s on one H200.", "HSE06 electron–phonon couplings with the band edges in our DFT code (190 atoms): 110 s on one H100.", "DD-r²SCAN in our DFT code: both charges' relaxations, the points of both curves, and the searches for lower electronic states (190 atoms): 178 s on one H100.", "DD-r²SCAN relaxation of the perfect supercell, and band edges in the primitive cell, in our DFT code (190 atoms): 14 s on one H200.", "HISS in our DFT code: both charges' relaxations, the points of both curves, and the searches for lower electronic states (190 atoms): 190 s on one H100.", "HISS relaxation of the perfect supercell, and band edges in the primitive cell, in our DFT code (190 atoms): 28 s on one H200.", "r²SCAN in our DFT code: both charges' relaxations, the points of both curves, and the searches for lower electronic states (190 atoms): 741 s on 32 vCPUs (AMD EPYC 9755).", "r²SCAN relaxation of the perfect supercell, and band edges in the primitive cell, in our DFT code (190 atoms): 12 s on 32 vCPUs (AMD EPYC)."]}